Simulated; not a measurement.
{"formula": "InAlTe2", "space_group": "I-42d", "property": "effective masses", "method": {"name": "r²SCAN+rVV10 without spin–orbit coupling or phonons, as the bare bands' conductivity masses, averaged over each edge's carriers at 300 K", "program": "The DFT code and BoltzTraP2 26.3.1", "known_error": "In our tests against HSE06 with spin–orbit coupling, r²SCAN's mean masses were 8% off for the electrons of 12 semiconductors and 13% off for the holes of nine, which were mostly too light."}, "notes": ["A carrier's mass is the harmonic mean over directions.", "The distance to the next band is the least at one k-point, among the states within 0.1 eV of the edge.", "Spin–orbit coupling on its heavy atoms can change the masses markedly.", "Coordinates of k are in the reciprocal axes of the conventional cell.", "The remaining notes are on the crystal's structure and ground state.", "The gap in r²SCAN+rVV10 is typically 20 to 30% too narrow, by our tests."], "caution": "The crystal's structure or ground state is in some doubt; see the notes after the results.", "structure": {"cell": {"a": 7.775, "c": 8.699}, "sites": [["In", "4a", 0, 0, 0], ["Al", "4b", 0, 0, 0.5], ["Te", "8d", 0.322, 0.25, 0.125]], "relaxed_in": "r²SCAN+rVV10", "starting_structure": "a calculated one from the Alexandria database"}, "values": {"electron_mass_mₑ": 0.37, "electron_masses_by_direction_mₑ": {"in the ab plane": 0.33, "along c": 0.48}, "electron_density_of_states_mass_mₑ": 0.99, "effective_density_of_conduction_states_at_300_K_per_cm3": 2.5e+19, "conduction_bottom_at": "near k = (0.54, 0, 0)", "distance_to_the_next_conduction_band_eV": 0.45, "hole_mass_mₑ": 0.58, "hole_masses_by_direction_mₑ": {"in the ab plane": 0.57, "along c": 0.6}, "hole_density_of_states_mass_mₑ": 0.88, "effective_density_of_valence_states_at_300_K_per_cm3": 2.1e+19, "valence_top_at": "near k = (0, 0, 0.67)", "distance_to_the_next_valence_band_eV": 0.72}, "ground_state": {"method": "r²SCAN+rVV10", "program": "dft", "energy_above_hull_meV_per_atom": 93, "magnetic_order": "none"}, "notes_on_the_results": {"notes": ["The remaining notes are on the crystal's structure and ground state.", "The crystal lies 93 meV per atom above another structure of this formula, one from Alexandria in space group I4/mcm."]}, "run_times": {"this_property": ["r²SCAN+rVV10 single point with band energies, 2 runs (8 atoms, 45 k-points): 9 s (bands at 2 k-points) and 16 s (bands at 27 k-points) on 4 vCPUs (Intel Xeon).", "r²SCAN+rVV10 single point with band energies, 5 runs (8 atoms, 45 k-points): from 12 s to 41 s (both of those: bands at 320 k-points) on 16 vCPUs, summing to 2.2 min.", "BoltzTraP2, band interpolation and Boltzmann transport (8 atoms, 4 bands, 657 irreducible k-points): 16 s on 4 vCPUs (Intel Xeon).", "Together these used 38 vCPU-minutes."]}}